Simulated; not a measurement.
{"formula": "HfFeSi2", "space_group": "Pnma", "property": "Bader charges", "method": {"name": "r²SCAN, with Bader's analysis of the density", "program": "our DFT code", "known_error": "In our tests on over 100 crystals, our DFT code's and VASP's mean charges of an element differed by 0.01 e in the median, and by about 0.3 e at most, in perchlorates, where our DFT code's match a calculation with all the electrons."}, "notes": ["Sites are numbered by element in the order of the structure's list, and are given only where an element's atoms differ by 0.05 e or more.", "A Bader charge is not an oxidation state: in a salt it's usually smaller, and in an alloy it also counts how the atoms share the space.", "Our own script averages the atoms' charges, and gives any maximum of the density on a bond between two like atoms of a non-metal or metalloid to those atoms.", "Electrons between the atoms, as in an electride, count as an atom's unless the density has a maximum there.", "The values leave out spin–orbit coupling.", "The remaining notes are on the crystal's structure and ground state.", "r²SCAN puts the magnetic metals Cr, Fe and Co too low in energy beside many of their compounds, so one that has been made can seem unstable, most of all where that element is among its competing phases."], "caution": "The crystal's structure or ground state is in some doubt; see the notes after the results.", "structure": {"cell": {"a": 6.117, "b": 3.903, "c": 9.308}, "sites": [["Hf", "4c", 0.2234, 0.25, 0.1799], ["Fe", "4c", 0.0874, 0.25, 0.9031], ["Si", "4c", 0.257, 0.25, 0.4706], ["Si", "4c", 0.4567, 0.25, 0.8409]], "relaxed_in": "r²SCAN", "starting_structure": "a calculated one from the Alexandria database"}, "values": {"mean_charges_e": {"Hf": 1.58, "Fe": -0.68, "Si": -0.45}, "charges_of_unlike_sites_e": {"Si1": -0.24, "Si2": -0.65}, "mean_basin_volumes_Å3": {"Hf": 12.8, "Fe": 12.8, "Si": 15.0}}, "ground_state": {"method": "r²SCAN", "program": "our DFT code", "energy_above_hull_meV_per_atom": 45, "magnetic_order": "none"}, "notes_on_the_results": {"notes": ["The remaining notes are on the crystal's structure and ground state.", "Another structure of this formula, one from the Materials Project in space group Immm, lies 43 meV per atom below the crystal."]}, "run_times": {"this_property": ["Our DFT code, r²SCAN single point with Bader charges (16 atoms, 384 k-points): 25 s on 16 vCPUs (Intel Xeon)."]}}